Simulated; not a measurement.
{"formula": "LiCoFeO4", "space_group": "Imma", "property": "orbital make-up of the electronic states", "method": {"name": "r²SCAN+U (U = 2.3 eV on Co and 2.5 eV on Fe), with Löwdin's projections of the states", "program": "our DFT code", "known_error": "In our tests on eleven compounds of Cr to Ni, VASP's U, which acts on other orbitals than our DFT code's, gave the d states 1 to 9 points more of the valence edge, in one made the lowest empty state another band's, and moved the d states' centre up by up to 0.4 eV and the anion's p down by up to 0.6 in the five where those were compared, while another choice of orbitals often changes a share by 10 to 60% of itself."}, "notes": ["Our DFT code projects the states on free atoms' orbitals, made orthogonal by Löwdin's method, and our own script averages over energy, so counts and shares are approximate.", "A shell's centre is the mean energy of the middle 80% of its filled states, over all its element's atoms, and its marks are the means around their 10% and 90% points. Its count includes its share of the bonds, so a formally empty shell has one too.", "What a shell has below the lowest energy that is counted, as in the 2s bands of N, O and F, is left out, so its count can be short.", "Energies are from the valence-band top, and states are counted down to −12 eV. A shell may have gaps between its marks, so its centre is a mean and needn't be a level. Weight in a distant band can pull a mark far out, and the centre too.", "The U lowers the filled states of the shell that it acts on and raises the empty ones, so these figures depend on its size.", "The shares of the highest filled and the lowest empty state are means over any states that are degenerate with them. Those within 0.3 eV can differ, since a flatter band nearby can outweigh that state.", "The rest of the states lies in shells that aren't named, such as most elements' outer s, or in no orbital, as between the atoms. Most metals' empty p shells aren't projected on, so their neighbours' counts and shares take in part of that weight.", "The remaining notes are on the crystal's structure and ground state.", "In our tests on oxides, the gap in r²SCAN with a U missed measured ones by 0.5 eV on average, and was about as often too wide as too narrow.", "r²SCAN+U can choose the wrong magnetic order, or give one to a crystal that really has none."], "caution": "The crystal's structure or ground state is in some doubt; see the notes after the results.", "structure": {"cell": {"a": 5.685, "b": 5.723, "c": 7.878}, "sites": [["Li", "4e", 0, 0.25, 0.6285], ["Co", "4c", 0.25, 0.25, 0.25], ["Fe", "4a", 0, 0, 0], ["O", "8h", 0, 0.0279, 0.2348], ["O", "8i", 0.2211, 0.25, 0.0079]], "relaxed_in": "r²SCAN+U (U = 2.3 eV on Co and 2.5 eV on Fe)", "starting_structure": "a calculated one from the Materials Project"}, "values": {"filled_shells": {"Co 3d": {"electrons_per_atom": 7.2, "centre_eV": -2.05, "lower_mark_eV": -5.1, "upper_mark_eV": -0.6}, "Fe 3d": {"electrons_per_atom": 5.8, "centre_eV": -4.04, "lower_mark_eV": -6.6, "upper_mark_eV": -1.0}, "O 2p": {"electrons_per_atom": 5.0, "centre_eV": -3.37, "lower_mark_eV": -5.8, "upper_mark_eV": -1.0}}, "shares_within_0.3_eV_of_the_valence_band_top_percent": {"O 2p": 39, "Fe 3d": 36, "Co 3d": 24, "the rest": 2}, "shares_within_0.3_eV_of_the_conduction_band_bottom_percent": {"Fe 3d": 49, "O 2p": 41, "Co 3d": 2, "the rest": 7}, "shares_of_the_highest_filled_state_percent": {"Fe 3d": 43, "O 2p": 40, "Co 3d": 15, "the rest": 1}, "shares_of_the_lowest_empty_state_percent": {"Fe 3d": 53, "O 2p": 35, "Co 3d": 1, "the rest": 12}}, "ground_state": {"method": "r²SCAN+U", "program": "our DFT code", "energy_above_hull_meV_per_atom": 56, "magnetic_order": "antiferromagnetic"}, "notes_on_the_results": {"notes": ["The remaining notes are on the crystal's structure and ground state.", "Learned potentials relaxed some other structures of this formula and put them higher, and DFT didn't calculate them, so one may still be lower.", "The electrons with a U may settle in several states, and this is the lowest that a search found in this cell."]}, "run_times": {"this_property": ["Our DFT code, r²SCAN+U single point with density of states (28 atoms, 100 k-points, 700-point k-mesh for the density of states, spin-polarised): 3.5 min on 16 vCPUs (Intel Xeon)."]}}